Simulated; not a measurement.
{"series": "Polycrystalline lines with no liner, in a trench 20 nm wide", "what_changes": "the conductor", "about": "These values are gathered from the members' own records, and the series may have further members that aren't given here. A pair of members is compared in the methods that have both. The methods disagree on it if two put it in opposite orders, each by more than any stated margin, and it's otherwise too close to tell if one is within that margin. Signs are counted likewise. A percentage is null where the mean size is within the margin. Agreement between methods doesn't show that they're right.", "quantities": [{"quantity": "the resistance at 295 K, in Ω/µm", "methods_and_checks": ["The line is assumed, and isn't taken from a real process. It fills a rectangular trench twice as deep as it's wide, at 295 K. Any liner covers both sides and the floor, and carries no current. The conductor is pure and fully ordered. Its grains are randomly oriented, each fills the whole section, and they meet on flat boundaries at right angles to the line. Unless stated, a grain is as long as the conductor is wide, and all four walls scatter every electron diffusely. What liner a conductor really needs isn't calculated. Plane-wave PAW DFT, in the named functionals, of which only one marked SOC has spin–orbit coupling. Each functional that has a value relaxed the perfect crystal at 0 K, without spin–orbit coupling, and the linearised Boltzmann equation was solved with its harmonic phonons and their couplings. That leaves out thermal expansion, anharmonicity, point defects, and scattering by other electrons or by spins. The main method is r²SCAN. The program warns that its PAW datasets aren't fitted to LAK, but in five crystals ones made in the run, with relaxed cores, changed that bulk resistivity by under 0.3%. The section was then solved on the bulk's Fermi surface in the relaxation-time approximation, with each state's transport time from the nearest patch of that solution. Resistivities are averaged over 192 orientations, as for long grains in series. Surface states, confinement and changes of width along the line are left out, so a conductor under 5 nm wide gets no value. A boundary's specific resistance is from its Landauer transmission at 300 K in the same functional, less the perfect crystals' ballistic resistance, on a structure that the main method relaxed at its own lattice from learned potentials' proposals. The mean is over clean, asymmetric, high-angle boundaries, drawn at random from those that fit a small cell. So it has no twin, low-angle boundary or impurity, unlike a real line's. The search may have missed a boundary's lowest form. All methods share a conductor's boundaries, so their agreement leaves out that sample's error. That mean, divided by the grains' length, is added to the single crystals' resistivity, by Matthiessen's rule. The resistance is that sum divided by the conductor's area inside any liner. Nothing is fitted to a measurement. In a test of that rule, free electrons with four metals' paths were traced through planes of the same transmission in a 12 nm trench. The lines came out about 3 to 13% over the sum if the planes passed all angles alike, most of all copper's, and 8 to 13% under it if they were smooth thin barriers, which reflect more at grazing angles. No whole line was compared with a measurement. Its parts' methods were, on some conductors, and their errors carry over, not necessarily alike in each conductor. On the bulk: This method passed its lab check on elemental metals. At room temperature the main method differed from the measured phonon-limited resistivities of 7 nonmagnetic cubic metals by 8% on average (6 too low), and gave no value for one hexagonal one. In the one magnet, whose scattering by spins it leaves out, it was 55% too low. It differed from less certain values for Ru by 13% on average (all too low). On the diffuse walls: This model passed its lab check on elemental metals' films. With diffuse faces the main method differed from 16 measured rises in resistivity of thin single-crystal films, of 6 elemental metals and nearly all from one laboratory, by 39% on average (12 too low), where our limit for passing is 50%, and gave about half of the one magnet's. It differed from 12 less certain values by a factor of 1.5 on average. An earlier study of this model missed a stricter limit on more films. Lines are unchecked. No compound has a firm check. On the elements' general boundaries: This method missed its lab check. As a share of what measured polycrystals show for each boundary crossed, which is itself uncertain by up to twofold, the median resistance of three to five clean general boundaries was about 110% in Al, 30% in Cu and 30% in Ni. Against less certain measurements it was about 110% in Ag, 50% in Au and 90% in Mo. In Zn the search gave too few boundaries to compare. Earlier studies by this method missed too, as real boundaries in bulk metals resisted more than the calculated ones. On the elements' coincidence boundaries: This method missed its lab check. As a share of what measured polycrystals show for each boundary crossed, which is itself uncertain by up to twofold, the median resistance of clean coincidence boundaries was about 90% in Al, 20% in Cu and 20% in Ni. Against less certain measurements it was about 50% in Au and 80% in Mo. Aluminium's coherent twin resisted 9 times as much as in its one measurement, in each of two programs. Earlier studies by this method missed too, as real boundaries in bulk metals resisted more than the calculated ones. On the compounds' bulk: This method missed its lab check. At room temperature the main method differed from the measured phonon-limited resistivities of 10 compounds by a factor of 1.6 on average (7 too low). Studies of one compound can differ by 70%. It differed from 16 less certain values, most of which include defects' resistance, by a factor of 1.9 on average (15 too low). On the compounds' boundaries: We found no usable measurement of the resistance of a boundary or fault in such a compound. On elemental metals' clean boundaries this method missed its lab check, as in earlier studies, since real polycrystals resisted up to several times as much. Copper's calculated boundaries resist several times less than measured polycrystals imply, and some other metals' came nearer, so a comparison may well favour copper. An equal error in two conductors wouldn't cancel. The most resistive members weigh most in the mean differences between methods."], "members": [{"member": "Cu (fcc)", "note": "Its 24 boundaries' mean has a standard error of 2.8%, which all methods share. If its boundaries resisted three times as much, r²SCAN would give 85.8. At 3 of its 24 boundaries, in one method or more, a crystal's potential in the slab strays from its bulk's by over 0.15 eV somewhere, so the slab may be too short. At 2 of its 24 boundaries the cell's grains are distorted to their middles, so a longer cell may give another value.", "r²SCAN": 62.2, "PBEsol": 61.4, "LAK": 65.9}, {"member": "Cu (fcc), with a 2 nm liner instead", "note": "Its 24 boundaries' mean has a standard error of 2.8%, which all methods share. If its boundaries resisted three times as much, r²SCAN would give 132. At 3 of its 24 boundaries, in one method or more, a crystal's potential in the slab strays from its bulk's by over 0.15 eV somewhere, so the slab may be too short. At 2 of its 24 boundaries the cell's grains are distorted to their middles, so a longer cell may give another value.", "r²SCAN": 92.7, "PBEsol": 91.6, "LAK": 98.1}, {"member": "Ag (fcc)", "note": "Its 5 boundaries' mean has a standard error of 5.1%, which all methods share. If its boundaries resisted three times as much, r²SCAN would give 93.2. At 1 of its 5 boundaries, in one method or more, a crystal's potential in the slab strays from its bulk's by over 0.15 eV somewhere, so the slab may be too short. At 1 of its 5 boundaries the cell's grains are distorted to their middles, so a longer cell may give another value.", "r²SCAN": 71.2, "PBEsol": 69.8, "LAK": 77.0}, {"member": "Al (fcc)", "note": "Its 14 boundaries' mean has a standard error of 2.6%, which all methods share. If its boundaries resisted three times as much, r²SCAN would give 121.", "r²SCAN": 74.2, "PBEsol": 72.2, "LAK": 75.7}, {"member": "Al3Sc (L12)", "note": "Its 24 boundaries' mean has a standard error of 1.5%, which all methods share. If its boundaries resisted three times as much, r²SCAN would give 484. At 2 of its 24 boundaries the cell's grains are distorted to their middles, so a longer cell may give another value.", "r²SCAN": 251.0, "PBEsol": 250.0, "LAK": 255.0}, {"member": "Au (fcc)", "note": "Its 5 boundaries' mean has a standard error of 7%, which all methods share. If its boundaries resisted three times as much, r²SCAN would give 118. The bulk's resistivity in LAK differs from r²SCAN's by +68%, and its volume by +10.0%. At 1 of its 5 boundaries, in one method or more, a crystal's potential in the slab strays from its bulk's by over 0.15 eV somewhere, so the slab may be too short.", "r²SCAN": 88.1, "PBEsol": 83.0, "LAK": 112.0, "PBEsol+SOC": 90.1}, {"member": "Co (hcp)"}, {"member": "CoAl (CsCl type)"}, {"member": "CoSi2 (fluorite)", "note": "Its 20 boundaries' mean has a standard error of 4%, which all methods share. If its boundaries resisted three times as much, r²SCAN would give 589. At 11 of its 20 boundaries, in one method or more, a crystal's potential in the slab strays from its bulk's by over 0.15 eV somewhere, so the slab may be too short. At 1 of its 20 boundaries one functional or more finds a lower state with magnetic moments, but the structure and the resistance have no spin. At 7 of its 20 boundaries the cell's grains are distorted to their middles, so a longer cell may give another value.", "r²SCAN": 296.0, "PBEsol": 290.0, "LAK": 322.0}, {"member": "CuAl2 (θ phase)", "note": "Its 18 boundaries' mean has a standard error of 6%, which all methods share. If its boundaries resisted three times as much, r²SCAN would give 273. At 3 of its 18 boundaries, in one method or more, a crystal's potential in the slab strays from its bulk's by over 0.15 eV somewhere, so the slab may be too short. At 1 of its 18 boundaries the cell's grains are distorted to their middles, so a longer cell may give another value.", "r²SCAN": 160.0, "PBEsol": 149.0, "LAK": 167.0}, {"member": "Ir (fcc)", "note": "Its 24 boundaries' mean has a standard error of 2%, which all methods share. If its boundaries resisted three times as much, r²SCAN would give 188. The bulk's resistivity in LAK differs from r²SCAN's by +36%, and its volume by +2.3%.", "r²SCAN": 112.0, "PBEsol": 106.0, "LAK": 135.0, "PBEsol+SOC": 117.0}, {"member": "IrAl (CsCl type)", "note": "Its 13 boundaries' mean has a standard error of 3.9%, which all methods share. If its boundaries resisted three times as much, r²SCAN would give 1730. The bulk's resistivity in PBEsol+SOC differs from r²SCAN's by +42%, and its volume by -0.4%. At 13 of its 13 boundaries, in one method or more, a crystal's potential in the slab strays from its bulk's by over 0.15 eV somewhere, so the slab may be too short. At 3 of its 13 boundaries, in one method or more, the sum over k-points may be over 5% off. At 1 of its 13 boundaries the cell's grains are distorted to their middles, so a longer cell may give another value.", "r²SCAN": 695.0, "PBEsol": 639.0, "LAK": 823.0, "PBEsol+SOC": 721.0}, {"member": "Mo (bcc)", "note": "Its 24 boundaries' mean has a standard error of 1.2%, which all methods share. If its boundaries resisted three times as much, r²SCAN would give 269. At 4 of its 24 boundaries, in one method or more, a crystal's potential in the slab strays from its bulk's by over 0.15 eV somewhere, so the slab may be too short.", "r²SCAN": 153.0, "PBEsol": 147.0, "LAK": 173.0}, {"member": "MoSi2 (C11b)", "note": "Its 14 boundaries' mean has a standard error of 13%, which all methods share. If its boundaries resisted three times as much, r²SCAN would give 6190. At 5 of its 14 boundaries over a quarter of the channels find none across at the same wavevector of the cell, so boundaries with no short repeat may resist quite differently. At 14 of its 14 boundaries, in one method or more, a crystal has few channels. At 1 of its 14 boundaries, in one method or more, the sum over k-points may be over 5% off.", "r²SCAN": 2390.0, "PBEsol": 1990.0, "LAK": 2970.0}, {"member": "Ni (fcc)"}, {"member": "NiAl (CsCl type)", "note": "Its 24 boundaries' mean has a standard error of 3.2%, which all methods share. If its boundaries resisted three times as much, r²SCAN would give 246. At 10 of its 24 boundaries, in one method or more, a crystal's potential in the slab strays from its bulk's by over 0.15 eV somewhere, so the slab may be too short. At 6 of its 24 boundaries the cell's grains are distorted to their middles, so a longer cell may give another value.", "r²SCAN": 152.0, "PBEsol": 150.0, "LAK": 164.0}, {"member": "NiSi (MnP type)", "note": "Its 14 boundaries' mean has a standard error of 4.2%, which all methods share. If its boundaries resisted three times as much, r²SCAN would give 572. At 12 of its 14 boundaries, in one method or more, a crystal's potential in the slab strays from its bulk's by over 0.15 eV somewhere, so the slab may be too short. At 3 of its 14 boundaries the cell's grains are distorted to their middles, so a longer cell may give another value.", "r²SCAN": 304.0, "PBEsol": 293.0, "LAK": 323.0}, {"member": "NiSi2 (fluorite)", "note": "Its 12 boundaries' mean has a standard error of 3.9%, which all methods share. If its boundaries resisted three times as much, r²SCAN would give 913. At 5 of its 12 boundaries, in one method or more, a crystal's potential in the slab strays from its bulk's by over 0.15 eV somewhere, so the slab may be too short.", "r²SCAN": 444.0, "PBEsol": 390.0, "LAK": 498.0}, {"member": "Rh (fcc)", "note": "Its 24 boundaries' mean has a standard error of 1.9%, which all methods share. If its boundaries resisted three times as much, r²SCAN would give 148. The bulk's resistivity in LAK differs from r²SCAN's by +31%, and its volume by +5.7%.", "r²SCAN": 95.9, "PBEsol": 91.4, "LAK": 113.0}, {"member": "RhAl (CsCl type)", "note": "Its 13 boundaries' mean has a standard error of 6.2%, which all methods share. If its boundaries resisted three times as much, r²SCAN would give 917. At 4 of its 13 boundaries, in one method or more, a crystal's potential in the slab strays from its bulk's by over 0.15 eV somewhere, so the slab may be too short. At 1 of its 13 boundaries the cell's grains are distorted to their middles, so a longer cell may give another value.", "r²SCAN": 401.0, "PBEsol": 390.0, "LAK": 431.0}, {"member": "Ru (hcp)", "note": "Its 24 boundaries' mean has a standard error of 2.5%, which all methods share. If its boundaries resisted three times as much, r²SCAN would give 237. The bulk's resistivity in LAK differs from r²SCAN's by +28%, and its volume by +3.9%. At 2 of its 24 boundaries, in one method or more, a crystal's potential in the slab strays from its bulk's by over 0.15 eV somewhere, so the slab may be too short.", "r²SCAN": 148.0, "PBEsol": 142.0, "LAK": 172.0}, {"member": "RuAl (CsCl type)", "note": "Its 23 boundaries' mean has a standard error of 2.8%, which all methods share. If its boundaries resisted three times as much, r²SCAN would give 388. At 2 of its 23 boundaries, in one method or more, a crystal's potential in the slab strays from its bulk's by over 0.15 eV somewhere, so the slab may be too short. At 2 of its 23 boundaries one functional or more finds a lower state with magnetic moments, but the structure and the resistance have no spin. In r²SCAN, taking a boundary's second atomic form where that is within 0.05 J/m² would lower the boundaries' part by 5%.", "r²SCAN": 201.0, "PBEsol": 193.0, "LAK": 225.0}, {"member": "TiSi2 (C54)", "note": "Its 13 boundaries' mean has a standard error of 3.4%, which all methods share. If its boundaries resisted three times as much, r²SCAN would give 579.", "r²SCAN": 321.0, "PBEsol": 317.0, "LAK": 311.0}, {"member": "W (bcc)", "note": "Its 14 boundaries' mean has a standard error of 2.2%, which all methods share. If its boundaries resisted three times as much, r²SCAN would give 383. At 1 of its 14 boundaries, in one method or more, a crystal's potential in the slab strays from its bulk's by over 0.15 eV somewhere, so the slab may be too short.", "r²SCAN": 195.0, "PBEsol": 184.0, "LAK": 234.0, "PBEsol+SOC": 209.0}, {"member": "WSi2 (C11b)", "note": "Its 13 boundaries' mean has a standard error of 18%, which all methods share. If its boundaries resisted three times as much, r²SCAN would give 5010. At 3 of its 13 boundaries over a quarter of the channels find none across at the same wavevector of the cell, so boundaries with no short repeat may resist quite differently. At 13 of its 13 boundaries, in one method or more, a crystal has few channels. In r²SCAN, taking a boundary's second atomic form where that is within 0.05 J/m² would raise the boundaries' part by 13%.", "r²SCAN": 1920.0, "PBEsol": 1720.0, "LAK": 1990.0, "PBEsol+SOC": 1690.0}]}]}